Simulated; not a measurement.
{"formula": "La3SbS6", "space_group": "Cmc2_1", "property": "Seebeck coefficient against doping and temperature", "of": {"carriers": "electrons"}, "method": {"name": "Boltzmann equation at a constant relaxation time, on r²SCAN's bands with spin–orbit coupling and without rVV10", "program": "The DFT code and BoltzTraP2 26.3.1", "known_error": "In our only tests with gaps over 1 eV in r²SCAN, on three oxides and TiCoSb, whose gaps reach 2.2 eV, it fell short of all 14 measured coefficients, typically by a third. Our checks add no k-points between the lines that a note describes, so a value can occasionally be off by several times what they show, above all where many bands cross near an edge, as in a supercell."}, "notes": ["Each mass is that of one parabolic band with as many electrons and the same conductivity or Seebeck coefficient.", "The values without an axis are for grains of all orientations side by side.", "While one sign of carrier conducts, the coefficient depends on how the relaxation time changes with energy, and not on its length. The second set of values has scattering in proportion to the density of states, which in doped crystals missed measurements by more, nearly always falling short, and sometimes had the wrong sign.", "The highest power factor is sought among the dopings of 10¹⁷ to 10²¹ per cm³ that give the coefficient the carriers' own sign, and leave the Fermi level within 0.5 eV of the gap.", "Doping only moves the Fermi level in the static crystal's bands, which is crude at 10²¹ per cm³. Phonon drag and polarons are left out, and whether the crystal can be so doped or so heated isn't calculated.", "The remaining notes are on the crystal's structure and ground state.", "The gap in r²SCAN+rVV10 is typically 20 to 30% too narrow, by our tests."], "values": {"net_doping_per_cm3": [1e+18, 1e+19, 1e+20, 1e+21], "seebeck_coefficient_microvolt_per_K": {"300 K": [-587, -390, -202, null], "600 K": [-680, -482, null, null], "900 K": [-720, -523, null, null]}, "seebeck_coefficient_with_scattering_by_density_of_states_microvolt_per_K": {"300 K": [-534, -338, -156, null], "600 K": [-625, -427, null, null], "900 K": [-677, -479, null, null]}, "seebeck_coefficient_by_axis_microvolt_per_K": {"a": {"300 K": [null, null, null, null], "600 K": [null, null, null, null], "900 K": [null, null, null, null]}, "b": {"300 K": [null, null, null, null], "600 K": [null, null, null, null], "900 K": [null, null, null, null]}, "c": {"300 K": [null, null, null, null], "600 K": [null, null, null, null], "900 K": [null, null, null, null]}}, "conductivity_over_relaxation_time_1e18_per_ohm_m_s": {"300 K": [null, null, null, null], "600 K": [null, null, null, null], "900 K": [null, null, null, null]}, "conductivity_over_relaxation_time_by_axis_1e18_per_ohm_m_s": {"a": {"300 K": [null, null, null, null], "600 K": [null, null, null, null], "900 K": [null, null, null, null]}, "b": {"300 K": [null, null, null, null], "600 K": [null, null, null, null], "900 K": [null, null, null, null]}, "c": {"300 K": [null, null, null, null], "600 K": [null, null, null, null], "900 K": [null, null, null, null]}}, "undoped_seebeck_coefficient_microvolt_per_K": {"900 K": null}, "undoped_seebeck_coefficient_with_scattering_by_density_of_states_microvolt_per_K": {"900 K": null}, "undoped_seebeck_coefficient_by_axis_microvolt_per_K": {"a": {"900 K": null}, "b": {"900 K": null}, "c": {"900 K": null}}, "undoped_conductivity_over_relaxation_time_1e18_per_ohm_m_s": {"900 K": null}, "undoped_conductivity_over_relaxation_time_by_axis_1e18_per_ohm_m_s": {"a": {"900 K": null}, "b": {"900 K": null}, "c": {"900 K": null}}, "undoped_carriers_of_each_sign_per_cm3": {"900 K": 3.6e+16}, "fermi_level_above_the_conduction_band_bottom_eV": {"300 K": [-0.11, -0.05, 0.02, 0.16], "600 K": [-0.28, -0.16, -0.04, 0.14], "900 K": [-0.47, -0.29, -0.11, 0.11]}, "conductivity_mass_in_electron_masses": {"300 K": [null, null, null, null], "600 K": [null, null, null, null], "900 K": [null, null, null, null]}, "seebeck_mass_in_electron_masses": {"300 K": [2.1, 2.1, 2.1, null], "600 K": [null, null, null, null], "900 K": [null, null, null, null]}, "highest_power_factor_over_relaxation_time_1e10_W_per_m_K2_s": {"300 K": null, "600 K": null, "900 K": null}, "doping_at_that_power_factor_per_cm3": {"300 K": null, "600 K": null, "900 K": null}, "seebeck_coefficient_at_that_power_factor_microvolt_per_K": {"300 K": null, "600 K": null, "900 K": null}, "with_a_coefficient_of_at_least_100_microvolt_per_K": {"highest_power_factor_over_relaxation_time_1e10_W_per_m_K2_s": {"300 K": null}, "doping_at_that_power_factor_per_cm3": {"300 K": null}, "seebeck_coefficient_at_that_power_factor_microvolt_per_K": {"300 K": null}}, "gap_of_these_bands_eV": 1.54}, "structure": {"cell": {"a": 11.065, "b": 13.846, "c": 7.078}, "sites": [["La", "4a", 0, 0.0998, 0], ["La", "8b", 0.186, 0.3979, 0.0814], ["Sb", "4a", 0, 0.326, 0.6091], ["S", "4a", 0, 0.2699, 0.2306], ["S", "4a", 0, 0.4849, 0.8358], ["S", "8b", 0.162, 0.2412, 0.7846], ["S", "8b", 0.1638, 0.024, 0.2892]], "relaxed_in": "r²SCAN+rVV10", "starting_structure": "a calculated one from the Alexandria database"}, "ground_state": {"method": "r²SCAN+rVV10", "program": "dft", "energy_above_hull_meV_per_atom": 49, "magnetic_order": "none"}, "notes_on_the_results": {"notes": ["The bands have a gap of 1.54 eV, against a gap of 1.56 eV without spin–orbit coupling. r²SCAN puts empty f bands too low and filled ones too high, so these results would be unreliable if the narrow f bands of La lay near a band edge, which this calculation doesn't tell.", "Within 0.3 eV of their bottom, the conduction bands have minima at a point near k = (0, 0, 0.25) (2 valleys) and at the zone-boundary point k = (0, 1, 0) (one valley, 0.20 eV higher). Here k is in the reciprocal axes of the conventional cell. Valleys with a barrier of under 15 meV between them count as one. Where two bands cross, the interpolation can make the crossing look like a valley.", "The sums count the calculated bands' states within 1.2 eV of the band edges, with BoltzTraP2's limit on the Fermi function's argument (fd._FD_XMAX) set to 60. For the second set, our script finds the mean squared velocity at each energy in bins of 0.005 meV, on up to eight randomly shifted k-meshes.", "BoltzTraP2 interpolated the bands from 1,555 k-points that symmetry leaves distinct, and misses further points near the edges by about 1 meV. The crystal's lattice planes lie up to 8.6 Å apart, so each k-point near a band edge was put on a line of 16 across the zone, at right angles to those planes. As a check, the sums were repeated with lines of half as many, with other random shifts. That changes the given tables of Seebeck coefficients and conductivities by 5% or less, with a coefficient's size taken as at least 86 μV/K and at most 500. Any that it changes by over 5%, or doesn't give, is null, as is an axis's coefficient wherever its conductivity is. So is any mass or power factor that rests on one, or itself changes by over 10%, or whose best doping isn't settled.", "The undoped values hang on the gap, and the coefficient above all on the assumption that electrons and holes have the same relaxation time. At 900 K they hold only for a perfect crystal, since a real one's defects can outnumber so few carriers. At 300 and 600 K so few carriers cross the gap that they aren't given."]}, "run_times": {"this_property": ["r²SCAN single point (20 atoms, 16 k-points): 22 s on 4 vCPUs (AMD EPYC).", "r²SCAN single point (20 atoms, 90 k-points): 33 s on 16 vCPUs (Intel Xeon).", "r²SCAN single point with band energies, 2 runs (20 atoms, 16 k-points): 20 s (bands at 40 k-points) and 33 s (bands at 48 k-points) on 16 vCPUs (AMD EPYC).", "r²SCAN+SOC single point with band energies, 3 runs (20 atoms, 16 k-points): from 31 s (bands at 24 k-points) to 4.2 min (bands at 145 k-points) on 16 vCPUs, summing to 5.4 min.", "r²SCAN+SOC single point with band energies, 7 runs (20 atoms, 16 k-points, bands at 202 k-points): 7.1 to 11 min each on 16 vCPUs (Intel Xeon), summing to 61 min.", "BoltzTraP2, band interpolation and Boltzmann transport, 2 runs (20 atoms, 28 bands): 12 s (751 irreducible k-points) and 21 s (1,555 irreducible k-points) on 4 vCPUs (AMD EPYC).", "BoltzTraP2, band interpolation and search for valleys (20 atoms, 28 bands, 147 irreducible k-points): 2 s on 4 vCPUs (AMD EPYC).", "Together these used 18 vCPU-hours."]}}